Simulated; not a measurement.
{"formula": "(O2)Zn2F6", "space_group": "P2/c", "property": "relaxed structure and formation energy", "method": {"name": "r²SCAN+rVV10", "program": "dft", "known_error": "On layered crystals in our tests, it missed measured formation enthalpies by 0.08 eV per atom and volumes by 1.9% on average; but in 131 F-rich crystals, r²SCAN+rVV10, mostly without a U, made every volume smaller than the measured one, by 6% on average. Its competing phases and elements may have used any of our builds. Put on one zero, their energies agreed within 0.13 meV per atom in nine of ten, but about one magnetic run in fifty ended in another state."}, "notes": ["The hull is built from a list of measured and predicted phases of these elements, in the same method. Most of those were relaxed by a learned potential and then loosely by DFT, which in a few left the potential's cell as it was.", "A label such as F1 counts that element's sites, in the structure's order.", "The formation energy is relative to hcp Zn, O₂ molecules and F₂ molecules.", "Our list of phases has no other structure of this formula, so none was compared.", "r²SCAN+rVV10 can give a metal moments that are too large, or that the real one lacks, and can choose the wrong order."], "caution": "Some of these results are doubtful; see the notes after them.", "values": {"formation_energy_eV_per_atom": -1.522, "energy_above_hull_meV_per_atom": 97, "cohesive_energy_eV_per_atom": 2.96, "band_gap_eV": 0.0, "states_at_fermi_level_per_eV_per_atom": 0.13, "unenhanced_sommerfeld_coefficient_mJ_per_K2_per_mol_of_atoms": 0.31, "density_g_per_cm3": 3.35, "volume_Å3_per_atom": 13.72, "magnetic_order": "ferrimagnetic", "kind_of_order_is_decided_in_this_method": false, "net_moment_μB_per_formula_unit": 0.0, "dimensions_of_bonding": 2, "is_polar": false, "nearest_neighbours_Å": {"O–O": 1.15, "Zn–F": 1.86}, "neighbours": {"Zn": "6 F at 1.86 to 2.07 Å [ZnF₆ octahedron, uneven bonds, angles 79 to 104°]", "O": "1 O at 1.15 Å", "F1": "1 Zn at 1.86 Å", "F2": "2 Zn at 1.92 and 1.94 Å (101° apart)", "F3": "3 Zn (1 at 1.98 and 2 at 2.07 Å)"}, "shortest_distances_of_other_pairs_Å": {"Zn–Zn": 2.98}, "lowest_mixture_of_other_formulas": [{"formula": "ZnF2", "space_group": "P4_2/mnm", "share_of_atoms": 0.6, "formation_energy_eV_per_atom": -2.619, "structure_is_from": "the Materials Project"}, {"formula": "OF", "space_group": "C2", "share_of_atoms": 0.4, "formation_energy_eV_per_atom": -0.121, "structure_is_from": "Alexandria"}], "energy_above_that_mixture_meV_per_atom": 97}, "structure": {"cell": {"a": 4.071, "b": 8.483, "c": 8.826, "beta": 115.83}, "sites": [["Zn", "4g", 0.1102, 0.1466, 0.1028], ["O", "4g", 0.1332, 0.3798, 0.8108], ["F", "4g", 0.0534, 0.3566, 0.0339], ["F", "4g", 0.1313, 0.0805, 0.628], ["F", "4g", 0.3457, 0.1626, 0.351]], "relaxed_in": "r²SCAN+rVV10", "before_relaxation": {"source": "a calculated one from the Alexandria database", "space_group": "P2/c", "cell": {"a": 4.152, "b": 8.803, "c": 9.055, "beta": 114.74}, "sites": [["Zn", "4g", 0.114, 0.1461, 0.1015], ["O", "4g", 0.1309, 0.3787, 0.8112], ["F", "4g", 0.0532, 0.352, 0.0258], ["F", "4g", 0.1337, 0.0778, 0.6257], ["F", "4g", 0.3389, 0.1636, 0.3465]]}}, "notes_on_the_results": {"notes": ["DFT reaches this structure both by itself and after a learned potential has taken the relaxation's first steps. No distortion of lower symmetry was looked for, except any that an order of spins or orbitals brings, so the crystal may be unstable against one.", "The states at the Fermi level are averaged over about 0.1 eV. Its bands overlap so little that this average may be what gives it most of them, so they and the Sommerfeld coefficient are only rough.", "Through its 6 F, Zn shares edges with 3 Zn, and corners with 2 Zn (Zn–F–Zn 158°). That count leaves out O.", "The strongest bonds, judged by their lengths, form layers and separate O₂ groups, and the shortest contact between those is O–F at 2.14 Å.", "The magnetic order is undecided, since the lowest states are too close to rank with confidence.", "Any gap is under 0.05 eV, as the valence and conduction bands touch or nearly do. The crystal's O₂ or O₃ groups have unpaired electrons, which r²SCAN+rVV10 spreads into a band. The superoxides of K, Rb and Cs are really insulators (Kováčik et al., 2012, arXiv:1206.1423), and this crystal may well be one too."]}, "run_times": {"relaxation_and_ground_state": ["The learned potential PET-MAD, first guess at the structure, which DFT may not use (20 atoms): 14 s on 4 vCPUs (AMD EPYC).", "r²SCAN+rVV10 single point, 24 runs: from 7 s (20 atoms, 72 k-points, light settings) to 31 s (80 atoms, 16 k-points, spin-polarised, light settings) on 16 vCPUs (AMD EPYC), summing to 5.8 min.", "r²SCAN+rVV10 relaxation, 8 runs (spin-polarised): from 19 s (20 atoms, 63 k-points, 5 steps) to 1.9 min (40 atoms, 192 k-points, 7 steps) on 16 vCPUs (AMD EPYC), summing to 8.6 min.", "r²SCAN+rVV10 single point with band energies, 4 runs (20 atoms, 384 k-points, spin-polarised): from 32 s (bands at 9 k-points) to 63 s (bands at 267 k-points) on 16 vCPUs (AMD EPYC), summing to 2.9 min.", "Together these used 4.6 vCPU-hours."]}}